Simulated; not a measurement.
{"formula": "Ca2Pt5Cu2In", "space_group": "P4/mbm", "property": "optical response and colour of a metal", "method": {"name": "r²SCAN", "program": "dft", "known_error": "In our tests on 21 metals, its reflectance near 633 nm missed the measured one by 4 percentage points in the median, but by 19 to 28 in copper, TiN and AuAl₂, and in an earlier test by 38 in VN."}, "notes": ["The spectrum is that of independent particles, without local fields or spin–orbit coupling. The free electrons' damping isn't calculated, but taken as 0.1 eV. The transitions between bands are smeared by 0.1 eV, and their lifetimes, which would smooth peaks and dips, are left out.", "A reflectance is a flat surface's at normal incidence, and the colour is that of its mirror reflection in daylight. They and ε are means over polarisations. The film is free-standing and has that mean ε, and the sunlight is AM1.5G. The sphere is far smaller than the wavelength, and a value for a range is a mean over photon energy.", "r²SCAN puts the filled d bands of Cu too high, so any transitions from them begin too low, in a true metal by some tenths of an eV.", "The lowest plasmon is taken as the first energy at which ε₁ rises through zero with an ε₂ under 2, or under 5 if that zero is sharp. The strongest peak of energy loss can lie far higher. Over 8 eV ε₁ often grazes zero, so the plasmon can be many eV wide, and another zero could have counted. Its energy hasn't been tested against measurement."], "structure": {"cell": {"a": 9.368, "c": 3.902}, "sites": [["Ca", "4g", 0.1752, 0.6752, 0], ["Pt", "2c", 0, 0.5, 0.5], ["Pt", "8j", 0.0675, 0.2099, 0.5], ["Cu", "4g", 0.3777, 0.8777, 0], ["In", "2a", 0, 0, 0]], "relaxed_in": "r²SCAN", "starting_structure": "a calculated one from the Alexandria database"}, "values": {"unscreened_plasma_energy_of_free_electrons_eV": 3.72, "least_unscreened_plasma_energy_over_polarisations_eV": 3.29, "polarisation_of_plasmon_and_onset": "along c", "lowest_plasmon_eV": 11.23, "interband_onset_eV": null, "reflectance_percent": {"450 nm": 54, "550 nm": 56, "633 nm": 58, "650 nm": 58}, "permittivity_at_633_nm": {"ε1": -4.2, "ε2": 19}, "interband_ε2": {"0.5 eV": 90, "0.75 eV": 58, "1 eV": 31, "1.25 eV": 27, "1.5 eV": 25, "2 eV": 19, "3 eV": 12, "5 eV": 5.8}, "plasmonic_quality_−ε1/ε2_at_633_nm": 0.22, "colour_CIELAB": {"L*": 80, "a*": 0, "b*": 2, "C*": 2}, "sunlight_absorbed_by_an_opaque_piece_percent": 38, "daylight_through_a_10_nm_film_percent": 25, "width_of_hyperbolic_range_eV": 0.0, "absorption_of_a_small_sphere_in_water_um2_per_um3": {"400 to 700 nm": 17, "700 to 1350 nm": 5.3}, "mean_interband_ε2_from_800_to_2500_nm": 42}, "ground_state": {"method": "r²SCAN", "program": "dft", "energy_above_hull_meV_per_atom": 38, "magnetic_order": "none"}, "notes_on_the_results": {"notes": ["The free electrons' plasma energy is 3.72 eV (3.3 across c and 4.5 along c). The plasmon is given for light polarised along c, where the crystal conducts best. That polarisation's ε₁ first rises through zero at 6.06 eV, but with an ε₂ of 4.7 that is too damped to count as a plasmon. With such a loss a zero counts only if its width is under a fifth of its energy, and this one's width is more than that energy. The lowest zero that is sharp, or has little loss, is the plasmon at 11.23 eV.", "For light polarised along c, the ε₂ of the transitions between bands is already over 1 at 0.3 eV, the lowest energy that is looked at, so no onset is given. A clear window, in which it stays under 1 just above the plasmon, is looked for only where the plasmon lies under 5 eV.", "At 633 nm, depending on the polarisation, it reflects 56% across c and 63% along c, a contrast of 7 points.", "The absorption of a small sphere of it in water has no strong, clear peak between 0.5 and 5 eV, but rises to 79 μm² per μm³ by 5 eV. The sphere's plasmon needs ε₁ near −3.5 and a small ε₂.", "From 6.07 eV to 6.17 eV, ε₁ is negative for one polarisation and positive for another. But to count as hyperbolic it has to be larger in size than ε₂ in both, and no such range is 0.05 eV wide. Within that stretch it comes nearest at 6.12 eV, where ε is −0.93 + 4.8i across c and 0.04 + 4.8i along c."]}, "run_times": {"this_property": ["r²SCAN single point with independent-particle optics (20 atoms, 192 k-points, 96-point k-mesh for the optics, 334 bands, k·p interpolation between the k-points): 11 min on 4 vCPUs (Intel Xeon)."]}}